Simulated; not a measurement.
{"formula": "Li4AlOsO6", "space_group": "C2", "property": "Mössbauer parameters", "of": {"nucleus": "189Os"}, "method": {"name": "r²SCAN", "program": "dft", "known_error": "These runs use the DFT code's usual PAW data, as the ground state did."}, "notes": ["The parameters are for atoms at rest. Velocities are for the γ ray of 36.2 keV. The coupling is eQVzz, for the ground level's tabulated quadrupole moment Q of +860 mb (Stone, IAEA, INDC(NDS)-0833, 2021).", "The hyperfine field rests on the calculated magnetic order, leaves out its orbital and dipolar parts, which can be as large, and isn't given as a value. It has hardly been tested at this nucleus, and may be several times off.", "The isomer shift is against a source of ¹⁸⁹Ir, from the density at the nucleus by a straight line that is fitted to the measured shifts of 5 sites. So few sites, none of them in an alloy, make the known error itself unsure, and three of them are complex ions, which we calculated in salts of our own choice. We haven't compared this nucleus's calculated couplings with measured ones.", "Spin–orbit coupling is left out, which can move the gradients at and beside Os. In our tests it moved some heavy elements' by next to nothing, and Bi's in Bi₂Se₃ by over half.", "The gradients are those of the magnetic state, whose order, uneven filling of the orbitals or slight distortion can give a site a gradient or an asymmetry that the structure's symmetry forbids.", "The gradient at Os depends on how its open d shell is filled, which spin–orbit coupling, left out here, can change. In our tests on four salts of Fe with nearly degenerate d orbitals, the splittings were mostly 1.6 to 3 times too large.", "The remaining notes are on the crystal's structure and ground state.", "A non-collinear magnetic order, of which none was calculated, may be lower.", "With spin–orbit coupling a gap in r²SCAN is usually too narrow, so it needn't be nearer the real one than the gap without.", "The magnetic orders were compared without spin–orbit coupling, which is strong on Os, and can change which is lowest.", "r²SCAN can choose the wrong magnetic order, or give one to a crystal that really has none."], "caution": "The crystal's structure or ground state is in some doubt; see the notes after the results.", "structure": {"cell": {"a": 5.018, "b": 8.679, "c": 5.044, "beta": 109.59}, "sites": [["Li", "2a", 0, 0, 0], ["Li", "2a", 0, 0.3189, 0], ["Li", "2a", 0, 0.6651, 0], ["Li", "2b", 0, 0.1599, 0.5], ["Al", "2b", 0, 0.8273, 0.5], ["Os", "2b", 0, 0.493, 0.5], ["O", "4c", 0.221, 0.6644, 0.7283], ["O", "4c", 0.2406, 0.8356, 0.2751], ["O", "4c", 0.2476, 0.9806, 0.7255]], "relaxed_in": "r²SCAN", "starting_structure": "a calculated one from the Open Quantum Materials Database"}, "values": {"sites": {"Os": {"isomer_shift_mm_per_s": -0.19, "quadrupole_coupling_mm_per_s": 4.33, "Vzz_1e21_V_per_m2": 6.08, "asymmetry": 0.3, "Vzz_axis": "at 54° to its shortest bond (to O)", "contact_hyperfine_field_T": null}}}, "ground_state": {"method": "r²SCAN", "program": "dft", "energy_above_hull_meV_per_atom": 1, "magnetic_order": "antiferromagnetic"}, "notes_on_the_results": {"notes": ["At Os the calculation gives a contact hyperfine field of size 101.0 T.", "By Löwdin's projections in the DFT code, Os's d orbitals hold 5.76 electrons, and dxy + dx²−y² − (dxz + dyz)/2 − dz² is −0.03, with z along the axis of Vzz. These counts move charge from anions to cations, so they compare only between sites with like neighbours, and to about 0.03 electron. A positive imbalance makes Vzz more positive, but uneven p orbitals, which aren't counted, often outweigh it.", "The remaining notes are on the crystal's structure and ground state.", "Without a U, the gap in r²SCAN of a compound with moments on an open d shell can be several times too narrow."]}, "run_times": {"this_property": ["r²SCAN single point with electric field gradients (24 atoms, 256 k-points, spin-polarised): 43 s on 16 vCPUs (Intel Xeon).", "r²SCAN single point (24 atoms, 256 k-points, spin-polarised): 68 s on 16 vCPUs (Intel Xeon).", "Together these used 30 vCPU-minutes."]}}